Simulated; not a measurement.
{"formula": "CdMn7O12", "space_group": "Im-3", "property": "electric field gradients and quadrupole couplings", "method": {"name": "r²SCAN+U (U = 1.7 eV on Mn)", "program": "dft", "known_error": "In our tests on 74 crystals, none a known magnet or with a U, 83 quadrupole couplings lay typically 10% from the measured ones, but small ones can be far off, and in four salts with nearly degenerate d orbitals Fe's Mössbauer splittings were mostly 1.6 to 3 times too large."}, "notes": ["The gradients are for atoms at rest. Vzz is the tensor's principal value of largest size. A coupling is the size of eQVzz/h, for the isotope's tabulated quadrupole moment Q (Stone, IAEA, INDC(NDS)-0833, 2021). A site's number counts its element's sites in the structure's order.", "The gradients are those of the magnetic state, whose order, uneven filling of the orbitals or slight distortion can give a site a gradient or an asymmetry that the structure's symmetry forbids. Where it makes a site's atoms differ, the largest is given. An NQR line leaves out the hyperfine field of that order, which would split it.", "The remaining notes are on the crystal's structure and ground state.", "r²SCAN+U can choose the wrong magnetic order, or give one to a crystal that really has none."], "caution": "Some of these results are doubtful; see the notes after them.", "values": {"sites": {"Cd": {"Vzz_1e21_V_per_m2": 0.0}, "Mn1": {"Vzz_1e21_V_per_m2": 10.0, "asymmetry": 0.21, "Vzz_axis": "along ⟨100⟩", "isotope": "55Mn", "quadrupole_coupling_size_MHz": 79.9, "highest_NQR_line_MHz": 23.8}, "Mn2": {"Vzz_1e21_V_per_m2": -0.17, "asymmetry": 0.0, "Vzz_axis": "along ⟨111⟩", "isotope": "55Mn", "quadrupole_coupling_size_MHz": 1.32, "highest_NQR_line_MHz": 0.396}, "O": {"Vzz_1e21_V_per_m2": -7.22, "asymmetry": 0.61, "isotope": "17O", "quadrupole_coupling_size_MHz": 4.47, "highest_NQR_line_MHz": 1.26}}}, "structure": {"cell": {"a": 7.386}, "sites": [["Cd", "2a", 0, 0, 0], ["Mn", "6b", 0, 0.5, 0.5], ["Mn", "8c", 0.25, 0.25, 0.25], ["O", "24g", 0, 0.1786, 0.3097]], "relaxed_in": "r²SCAN+U (U = 1.7 eV on Mn)", "starting_structure": "a calculated one from the Materials Project"}, "ground_state": {"method": "r²SCAN+U", "program": "dft", "energy_above_hull_meV_per_atom": 30, "magnetic_order": "ferromagnetic", "kind_of_order_is_decided_in_this_method": false}, "notes_on_the_results": {"notes": ["By Löwdin's projections, Mn1's d orbitals hold 5.02 electrons, and dxy + dx²−y² − (dxz + dyz)/2 − dz² is −0.22, with z along the axis of Vzz; Mn2's d orbitals hold 5.01 electrons, and dxy + dx²−y² − (dxz + dyz)/2 − dz² is −0.02, with z along the axis of Vzz. These counts move charge from anions to cations, so they compare only between sites with like neighbours, and to about 0.03 electron. A positive imbalance makes Vzz more positive, but uneven p orbitals, which aren't counted, often outweigh it.", "At O, a coarser mesh of k-points may change the gradient by up to a quarter, or by 0.04 × 10²¹ V/m² where it is small.", "The remaining notes are on the crystal's structure and ground state.", "The Mn ions lie on a symmetry axis and, by a rough count from the net moment, may have their d level partly filled, and no run started from a Jahn–Teller distortion that alternates from ion to ion. So r²SCAN+U could have missed a gap that needs such a distortion, or an order of the orbitals or charges.", "The electrons with a U may settle in several states, and this is the lowest that a search found in this cell.", "The ground state's Fermi level lies about 1.0 eV above a gap of about 0.4 eV, with 3 electrons between them for every 20 atoms.", "The crystal comes out as a metal with its U, which suits insulators: a U favours moments, and an order of charges or orbitals that would open a gap can be missed."]}, "run_times": {"this_property": ["r²SCAN+U single point with electric field gradients, 2 runs (20 atoms, spin-polarised): 19 s (8×8×8 k-mesh) and 21 s (864 k-points) on 16 vCPUs (AMD EPYC).", "r²SCAN+U single point (20 atoms, 8×8×8 k-mesh, spin-polarised): 29 s on 16 vCPUs (AMD EPYC).", "Together these used 18 vCPU-minutes."]}}